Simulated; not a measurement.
{"formula": "C13H20ClGaN2O2", "space_group": "P-1", "property": "effective masses", "method": {"name": "r²SCAN+rVV10 without spin–orbit coupling or phonons, as the bare bands' conductivity masses, averaged over each edge's carriers at 300 K", "program": "The DFT code and BoltzTraP2 26.3.1"}, "notes": ["A carrier's mass is the harmonic mean over directions.", "The distance to the next band is the least at one k-point, among the states within 0.1 eV of the edge.", "A density-of-states mass gives the effective density of states at 300 K, and can lie under the conductivity mass where a band isn't parabolic.", "Values are capped at 50 mₑ. A heavier mass is only rough, and the interpolation's noise can make it far too light.", "Coordinates of k are in the reciprocal axes of the conventional cell.", "The remaining notes are on the crystal's structure and ground state.", "In a crystal of molecules, the gap in r²SCAN+rVV10 was typically 35 to 45% narrower than by G₀W₀ in our tests."], "values": {"electron_mass_mₑ": 8.8, "electron_masses_by_direction_mₑ": {"at 10° from [1−10]": 4.5, "at 9° from [11−1]": 10, "at 10° from [111]": 42}, "electron_density_of_states_mass_mₑ": 6.7, "effective_density_of_conduction_states_at_300_K_per_cm3": 4.4e+20, "conduction_bottom_at": "zone-boundary point k = (0, 0.5, 0.5)", "distance_to_the_next_conduction_band_eV": 0.02, "hole_mass_mₑ": 22, "hole_masses_by_direction_mₑ": {"along b": 8.0, "at 7° from the normal to the bc plane": "over 50", "at 4° from the normal to the ab plane": "over 50"}, "hole_density_of_states_mass_mₑ": 11, "effective_density_of_valence_states_at_300_K_per_cm3": 9.2e+20, "valence_top_at": "zone-boundary point k = (0, 0.5, 0)", "distance_to_the_next_valence_band_eV": 0.09}, "structure": {"cell": {"a": 7.332, "b": 8.527, "c": 12.26, "alpha": 72.42, "beta": 75.76, "gamma": 76.01}, "sites": [["N", "2i", 0.0917, 0.2995, 0.1275], ["N", "2i", 0.145, 0.4287, 0.3018], ["H", "2i", 0.0738, 0.0483, 0.8395], ["H", "2i", 0.1075, 0.2522, 0.588], ["H", "2i", 0.0983, 0.6196, 0.0733], ["H", "2i", 0.1335, 0.9041, 0.3182], ["H", "2i", 0.1965, 1.0029, 0.409], ["H", "2i", 0.2192, 0.9412, 0.0469], ["H", "2i", 0.2354, 0.6603, 0.2243], ["H", "2i", 0.2753, 0.3922, 0.9724], ["H", "2i", 0.2954, 0.1317, 0.9643], ["H", "2i", 0.3432, 0.8183, 0.3812], ["H", "2i", 0.3442, 0.6135, 0.0255], ["H", "2i", 0.3408, 0.3961, 0.5273], ["H", "2i", 0.3726, 0.0261, 0.0969], ["H", "2i", 0.3628, 0.5518, 0.3929], ["H", "2i", 0.391, 0.2949, 0.0924], ["H", "2i", 0.4108, 0.0382, 0.7649], ["H", "2i", 0.4174, 0.4836, 0.216], ["H", "2i", 0.4204, 0.9783, 0.6377], ["H", "2i", 0.4421, 0.154, 0.2599], ["H", "2i", 0.4829, 0.3473, 0.3976], ["Ga", "2i", 0.0784, 0.6152, 0.7433], ["C", "2i", 0.0689, 0.2797, 0.5035], ["C", "2i", 0.0814, 0.1522, 0.1163], ["C", "2i", 0.0846, 0.7824, 0.5017], ["C", "2i", 0.0832, 0.9215, 0.8352], ["C", "2i", 0.1815, 0.3783, 0.4083], ["C", "2i", 0.1944, 0.8828, 0.395], ["C", "2i", 0.2382, 0.5457, 0.0892], ["C", "2i", 0.2513, 0.0565, 0.0524], ["C", "2i", 0.2577, 0.8404, 0.7856], ["C", "2i", 0.2599, 0.3764, 0.066], ["C", "2i", 0.2671, 0.5343, 0.2103], ["C", "2i", 0.3503, 0.4214, 0.4338], ["C", "2i", 0.4218, 0.9312, 0.7313], ["O", "2i", 0.1477, 0.7624, 0.596], ["O", "2i", 0.2882, 0.6876, 0.7801], ["Cl", "2i", 0.2478, 0.3545, 0.7635]], "relaxed_in": "r²SCAN+rVV10", "starting_structure": "a measured one from the Crystallography Open Database"}, "ground_state": {"method": "r²SCAN+rVV10", "program": "dft", "energy_above_hull_meV_per_atom": 148, "magnetic_order": "none"}, "notes_on_the_results": {"notes": ["The valence band comes within 0.02 eV of its top at the zone-boundary point k = (0, 0.5, 0.5) too.", "Holes, whose edge lies at the zone-boundary point k = (0, 0.5, 0): 7.99 mₑ along b, 100 at 7° from the normal to the bc plane and 250 at 4° from the normal to the ab plane, with a harmonic mean of 21.6. Their band comes within 0.02 eV of that edge at the zone-boundary point k = (0, 0.5, 0.5), where the gap counts as direct. Their density-of-states mass, with all bands and valleys, is 11.0 mₑ. At the edge's own wavevector, the next band lies 0.16 eV lower. Among the states within 0.1 eV of the edge, that vertical distance falls to about 0.09 eV.", "The remaining notes are on the crystal's structure and ground state.", "Its volume ends 5% smaller than in the measured structure from which it began. The calculation leaves out thermal and zero-point expansion."], "on_the_method": {"known_error": "We have no test on crystals of molecules or on bands as narrow as its electrons' and holes', whose masses depend strongly on the functional, and whose real carriers often hop as small polarons."}}, "run_times": {"this_property": ["r²SCAN+rVV10 single point with band energies, 4 runs (78 atoms, 18 k-points): from 33 s (bands at 46 k-points) to 2.0 min (bands at 320 k-points) on 16 vCPUs, summing to 4.7 min.", "BoltzTraP2, band interpolation and Boltzmann transport (78 atoms, 8 bands, 291 irreducible k-points): 6 s on 4 vCPUs (AMD EPYC).", "Together these used 76 vCPU-minutes."]}}